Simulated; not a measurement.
{"formula": "Y3AuSn3", "space_group": "C2/m", "property": "Mössbauer parameters", "of": {"nucleus": "119Sn"}, "method": {"name": "r²SCAN", "program": "dft", "known_error": "In our tests its isomer shifts missed 27 measured ones by 0.12 mm/s on average, and its splittings were typically a quarter off, and too large for tin(II)."}, "notes": ["The parameters are for atoms at rest. Velocities are for the γ ray of 23.87 keV. The splitting has the sign of eQVzz, for the excited level's tabulated quadrupole moment Q of −132 mb (Stone, IAEA, INDC(NDS)-0833, 2021). A site's number counts its element's sites in the structure's order.", "The isomer shift is against CaSnO₃ or SnO₂, from the density at the nucleus by a straight line that is fitted to the measured shifts of 27 sites. How well it ranks similar crystals hasn't been tested.", "Spin–orbit coupling is left out, which can move the gradients at and beside Au and Sn. In our tests it moved some heavy elements' by next to nothing, and Bi's in Bi₂Se₃ by over half."], "structure": {"cell": {"a": 11.285, "b": 4.503, "c": 14.991, "beta": 109.15}, "sites": [["Y", "4i", 0.0215, 0, 0.3778], ["Y", "4i", 0.1008, 0, 0.9249], ["Y", "4i", 0.2319, 0, 0.2294], ["Au", "4i", 0.2705, 0, 0.6202], ["Sn", "4i", 0.36, 0, 0.4584], ["Sn", "4i", 0.3725, 0, 0.9238], ["Sn", "4i", 0.4919, 0, 0.772]], "relaxed_in": "r²SCAN", "starting_structure": "a calculated one from the Alexandria database"}, "values": {"sites": {"Sn1": {"isomer_shift_mm_per_s": 1.78, "quadrupole_splitting_mm_per_s": -1.23, "Vzz_1e21_V_per_m2": 14.6, "asymmetry": 0.3, "Vzz_axis": "along a"}, "Sn2": {"isomer_shift_mm_per_s": 1.89, "quadrupole_splitting_mm_per_s": 1.12, "Vzz_1e21_V_per_m2": -13.2, "asymmetry": 0.4, "Vzz_axis": "along b"}, "Sn3": {"isomer_shift_mm_per_s": 1.82, "quadrupole_splitting_mm_per_s": 1.09, "Vzz_1e21_V_per_m2": -12.7, "asymmetry": 0.43, "Vzz_axis": "along b"}}, "mean_isomer_shift_mm_per_s": 1.83}, "ground_state": {"method": "r²SCAN", "program": "dft", "energy_above_hull_meV_per_atom": 66, "magnetic_order": "none"}, "notes_on_the_results": {"notes": ["By Löwdin's projections, Sn1's valence shell holds 1.42 s and 3.14 p electrons, of which the p orbital along the axis of Vzz holds 0.90 electrons, and the two across it 1.12 each on average; Sn2's valence shell holds 1.35 s and 3.09 p electrons, of which the p orbital along the axis of Vzz holds 1.15 electrons, and the two across it 0.97 each on average; Sn3's valence shell holds 1.36 s and 3.17 p electrons, of which the p orbital along the axis of Vzz holds 1.16 electrons, and the two across it 1.00 each on average. These counts move charge from anions to cations, so they compare only between sites with like neighbours, and to about 0.03 electron. In our tests such counts followed large changes of a gradient, but not always those of about 10%. In a few test crystals an s electron was worth about +3.6 mm/s of shift, and a p electron −0.4."]}, "run_times": {"this_property": ["r²SCAN single point with electric field gradients, 2 runs (14 atoms): 22 s (576 k-points) and 29 s (288 k-points) on 16 vCPUs.", "r²SCAN single point (14 atoms, 288 k-points): 34 s on 16 vCPUs (Intel Xeon).", "Together these used 23 vCPU-minutes."]}}